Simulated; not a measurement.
{"formula": "Sc2PuCl6", "space_group": "C2/m", "property": "electric field gradients and quadrupole couplings", "method": {"name": "r²SCAN+rVV10", "program": "dft", "known_error": "In our tests on 74 crystals, none a known magnet or with a U, 83 quadrupole couplings lay typically 10% from the measured ones, but small ones can be far off, and in four salts with nearly degenerate d orbitals Fe's Mössbauer splittings were mostly 1.6 to 3 times too large."}, "notes": ["The gradients are for atoms at rest. Vzz is the tensor's principal value of largest size. A coupling is the size of eQVzz/h, for the isotope's tabulated quadrupole moment Q (Stone, IAEA, INDC(NDS)-0833, 2021). A site's number counts its element's sites in the structure's order.", "Spin–orbit coupling is left out, which can move the gradients at and beside Pu. In our tests it moved some heavy elements' by next to nothing, and Bi's in Bi₂Se₃ by over half.", "The gradients are those of the magnetic state, whose order, uneven filling of the orbitals or slight distortion can give a site a gradient or an asymmetry that the structure's symmetry forbids. Where it makes a site's atoms differ, the largest is given. An NQR line leaves out the hyperfine field of that order, which would split it.", "The remaining notes are on the crystal's structure and ground state.", "A partly filled 5f shell has several states in r²SCAN, and a calculation can end in one that is up to 0.1 eV per atom above the lowest, with another gap and another ranking of the magnetic orders.", "r²SCAN puts the filled 5f levels of plutonium too high and the empty ones too low, so the real gap may be much wider than r²SCAN's, as it was by 1.5 to 2 eV in our tests of three dioxides.", "r²SCAN+rVV10 can choose the wrong magnetic order, or give one to a crystal that really has none."], "caution": "Some of these results are doubtful; see the notes after them.", "structure": {"cell": {"a": 14.366, "b": 3.59, "c": 9.028, "beta": 110.57}, "sites": [["Sc", "4i", 0.3465, 0, 0.6909], ["Pu", "2a", 0, 0, 0], ["Cl", "4i", 0.0293, 0, 0.3275], ["Cl", "4i", 0.2921, 0, 0.3745], ["Cl", "4i", 0.3439, 0, 0.97]], "relaxed_in": "r²SCAN+rVV10", "starting_structure": "a calculated one from the Alexandria database"}, "values": {"sites": {"Sc": {"Vzz_1e21_V_per_m2": -1.03, "asymmetry": 0.31, "isotope": "45Sc", "quadrupole_coupling_size_MHz": 5.48, "highest_NQR_line_MHz": 1.16}, "Pu": {"Vzz_1e21_V_per_m2": null}, "Cl1": {"Vzz_1e21_V_per_m2": -2.46, "asymmetry": 0.12, "Vzz_axis": "at 84° to its shortest bond (to Sc)", "isotope": "35Cl", "quadrupole_coupling_size_MHz": 4.87, "highest_NQR_line_MHz": 2.44}, "Cl2": {"Vzz_1e21_V_per_m2": -2.2, "asymmetry": 0.91, "Vzz_axis": "at 72° to its shortest bond (to Sc)", "isotope": "35Cl", "quadrupole_coupling_size_MHz": 4.34, "highest_NQR_line_MHz": 2.45}, "Cl3": {"Vzz_1e21_V_per_m2": 2.34, "asymmetry": 0.29, "Vzz_axis": "towards a neighbouring Sc", "isotope": "35Cl", "quadrupole_coupling_size_MHz": 4.62, "highest_NQR_line_MHz": 2.34}}}, "ground_state": {"method": "r²SCAN+rVV10", "program": "dft", "energy_above_hull_meV_per_atom": 58, "magnetic_order": "antiferromagnetic"}, "notes_on_the_results": {"notes": ["In 10²¹ V/m², Vzz comes out as −21.7 (asymmetry 0.58) at Pu. That isn't given as a value, since the f shell may be partly filled, and this calculation can't be relied on for which of its orbitals are filled.", "By Löwdin's projections, Cl1's p orbital along the axis of Vzz holds 1.81 electrons, and the two across it 1.79 each on average; Cl2's p orbital along the axis of Vzz holds 1.85 electrons, and the two across it 1.81 each on average; Cl3's p orbital along the axis of Vzz holds 1.76 electrons, and the two across it 1.78 each on average. These counts move charge from anions to cations, so they compare only between sites with like neighbours, and to about 0.03 electron. In our tests an imbalance of under 0.2 electron followed the gradient poorly.", "Where the asymmetry is near 1, Vzz's sign and axis say little.", "The remaining notes are on the crystal's structure and ground state.", "The ground state's moments on plutonium are the spins alone, without the orbital moments that spin–orbit coupling brings. The real moments on plutonium, and their order, may be quite different, or they may vanish."]}, "run_times": {"this_property": ["r²SCAN+rVV10 single point with electric field gradients (18 atoms, 108 k-points, spin-polarised): 54 s on 16 vCPUs (Intel Xeon).", "r²SCAN+rVV10 single point (18 atoms, 108 k-points, spin-polarised): 42 s on 16 vCPUs (Intel Xeon).", "Together these used 26 vCPU-minutes."]}}